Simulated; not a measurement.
{"formula": "La2NiB10", "space_group": "Pbam", "property": "optical response and colour of a metal", "method": {"name": "r²SCAN", "program": "dft", "known_error": "In our tests on 21 metals, its reflectance near 633 nm missed the measured one by 4 percentage points in the median, but by 19 to 28 in copper, TiN and AuAl₂, and in an earlier test by 38 in VN."}, "notes": ["The spectrum is that of independent particles, without local fields or spin–orbit coupling. The free electrons' damping isn't calculated, but taken as 0.1 eV. The transitions between bands are smeared by 0.1 eV, and their lifetimes, which would smooth peaks and dips, are left out.", "A reflectance is a flat surface's at normal incidence, and the colour is that of its mirror reflection in daylight. They and ε are means over polarisations. The film is free-standing and has that mean ε, and the sunlight is AM1.5G. The sphere is far smaller than the wavelength, and a value for a range is a mean over photon energy. The dip is the lowest clear local minimum from 390 to 750 nm, and its place is only rough.", "r²SCAN misplaces the f levels of La, so the transitions from or to them are unreliable.", "The lowest plasmon is taken as the first energy at which ε₁ rises through zero with an ε₂ under 2, or under 5 if that zero is sharp. The strongest peak of energy loss can lie far higher. Over 8 eV ε₁ often grazes zero, so the plasmon can be many eV wide, and another zero could have counted. Its energy hasn't been tested against measurement."], "values": {"unscreened_plasma_energy_of_free_electrons_eV": 2.9, "least_unscreened_plasma_energy_over_polarisations_eV": 2.55, "polarisation_of_plasmon_and_onset": "along a", "lowest_plasmon_eV": 16.5, "interband_onset_eV": null, "reflectance_percent": {"450 nm": 32, "550 nm": 39, "633 nm": 43, "650 nm": 44}, "permittivity_at_633_nm": {"ε1": 2.4, "ε2": 13}, "dip_in_reflectance": {"wavelength_nm": 450, "reflectance_percent": 32}, "interband_ε2": {"0.5 eV": 40, "0.75 eV": 27, "1 eV": 17, "1.25 eV": 13, "1.5 eV": 13, "2 eV": 13, "3 eV": 8.4, "5 eV": 8.3}, "colour_CIELAB": {"L*": 69, "a*": 1, "b*": 8, "C*": 8}, "sunlight_absorbed_by_an_opaque_piece_percent": 55, "daylight_through_a_10_nm_film_percent": 39, "width_of_hyperbolic_range_eV": 0.0, "absorption_of_a_small_sphere_in_water_um2_per_um3": {"400 to 700 nm": 17, "700 to 1350 nm": 8.0}, "mean_interband_ε2_from_800_to_2500_nm": 20}, "structure": {"cell": {"a": 5.679, "b": 11.301, "c": 4.225}, "sites": [["La", "4g", 0.1903, 0.3633, 0], ["Ni", "2b", 0, 0, 0.5], ["B", "4h", 0.0349, 0.1873, 0.5], ["B", "4h", 0.1269, 0.5417, 0.5], ["B", "4h", 0.1571, 0.6973, 0.5], ["B", "8i", 0.2008, 0.1136, 0.2012]], "relaxed_in": "r²SCAN", "starting_structure": "a calculated one from the Alexandria database"}, "ground_state": {"method": "r²SCAN", "program": "dft", "energy_above_hull_meV_per_atom": 0, "magnetic_order": "none"}, "notes_on_the_results": {"notes": ["The free electrons' plasma energy is 2.90 eV (3.1 along a, 2.6 along b and 3.0 along c). The plasmon is given for light polarised along a, where the crystal conducts best. That polarisation's ε₁ first rises through zero at 0.96 eV, but with an ε₂ of 17 that is too damped to count as a plasmon. The lowest zero that is sharp, or has little loss, is the plasmon at 16.50 eV.", "Up to 8 eV, the mean ε₂ of the transitions between bands has local peaks of 16 at 1.7 eV and 9.8 at 4.5 eV. For light polarised along a, the ε₂ of the transitions between bands is already over 1 at 0.3 eV, the lowest energy that is looked at, so no onset is given. A clear window, in which it stays under 1 just above the plasmon, is looked for only where the plasmon lies under 5 eV.", "At 633 nm, by axis, ε is 2.9 + 16i along a, 1.6 + 15i along b and 2.6 + 8.8i along c. Depending on the polarisation, it reflects 47% along a, 47% along b and 35% along c, a contrast of 12 points.", "The absorption of a small sphere of it in water has no strong, clear peak between 0.5 and 5 eV, but rises to 42 μm² per μm³ by 5 eV. The sphere's plasmon needs ε₁ near −3.5 and a small ε₂.", "From 0.96 eV to 1.34 eV, ε₁ is negative for one polarisation and positive for another, and that is the widest of several such stretches. But to count as hyperbolic it has to be larger in size than ε₂ in both, and no such range is 0.05 eV wide. Within that stretch it comes nearest at 1.19 eV, where ε is 5.4 + 14i along a, 2.9 + 17i along b and −4.2 + 10i along c."]}, "run_times": {"this_property": ["r²SCAN single point with independent-particle optics (26 atoms, 216 k-points, 221 bands, k·p interpolation between the k-points): 1.7 min on 16 vCPUs (AMD EPYC)."]}}